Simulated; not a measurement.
{"formula": "Na2AuAs", "space_group": "Cmcm", "property": "refractive index and optical absorption", "method": {"name": "r²SCAN by independent particles, moved to HSE06's gap, without excitons, local fields, phonons or spin–orbit coupling", "program": "dft", "known_error": "In our tests on 54 crystals with direct gaps over 1.2 eV, it missed the refractive index measured below the gap by 3% on average, while Abbe numbers were about a quarter too high, and absorption near the edge was often only half the measured."}, "notes": ["If p, d or f levels of Au form a band edge, spin–orbit coupling mixes them, which can brighten a weak or forbidden transition, though not one that parity forbids, and can shrink the spread between polarisations.", "Coordinates of k are in the reciprocal axes of the conventional cell.", "The remaining notes are on the crystal's structure and ground state.", "With spin–orbit coupling a gap in r²SCAN is usually too narrow, so it needn't be nearer the real one than the gap without."], "caution": "Some of these results are doubtful; see the notes after them.", "structure": {"cell": {"a": 8.792, "b": 7.092, "c": 5.755}, "sites": [["Na", "8g", 0.1792, 0.3464, 0.25], ["Au", "4a", 0, 0, 0], ["As", "4c", 0, 0.71, 0.25]], "relaxed_in": "r²SCAN", "starting_structure": "a calculated one from the Materials Project"}, "values": {"refractive_index_at_long_wavelengths": 3.44, "electronic_permittivity": 12.3, "refractive_index_at_589_nm": 2.97, "refractive_index_at_589_nm_by_polarisation": {"along a": 3.0, "along b": 4.16, "along c": 1.74}, "birefringence_at_long_wavelengths": 1.616, "birefringence_at_589_nm": 2.421, "abbe_number": null, "onset_of_direct_absorption_at_1_per_μm_eV": 1.03, "onset_above_band_gap_eV": 0.23, "onset_of_direct_absorption_at_10_per_μm_eV": 1.29, "direct_absorption_at_589_nm_per_μm": 19, "efficiency_of_an_ideal_solar_cell_0.5_μm_thick_by_direct_absorption_percent": 23.2}, "ground_state": {"method": "r²SCAN", "program": "dft", "energy_above_hull_meV_per_atom": 0, "magnetic_order": "none"}, "notes_on_the_results": {"notes": ["Every transition is moved up by 0.19 eV, which makes the least direct gap 0.81 eV, as in HSE06. That is also its band gap, to within 0.02 eV.", "The transition across r²SCAN's least direct gap, at the zone-boundary point k = (1, 0, 0), is weak: its Kane energy 2|p|²/m is 0.70 eV, as a mean over polarisations (2.1 along a, 0.00 along b and 0.00 along c). The first transition at that point whose mean Kane energy is 1 eV or more lies 0.30 eV higher.", "Some polarisation reaches 1 per μm at 0.84 eV, and at 1.45 eV all of them do, a spread of 0.61 eV. By axis, it is first reached at 0.84 eV along a, 1.45 eV along b and 1.04 eV along c.", "Up to 8 eV, the mean ε₂, smoothed, has peaks of 16 at 1.5 eV and 13 at 3.1 eV.", "Light of 589 nm lies above the direct gap, so the index there is the real part of a complex one, which we haven't tested and which can change fast with the wavelength. The mean index rises by 0.6684 from 656 to 486 nm, for an Abbe number of 3.0, which doesn't count, since the crystal absorbs at or near those wavelengths.", "The mean indices, the absorption, its onsets and the efficiency are from n and k averaged over the three principal polarisations, whose permittivities are the eigenvalues of the complex tensor. The electronic permittivity is the mean of those eigenvalues in the static limit, and so needn't be the mean index squared. At 589 nm the three polarisations have indices of 1.74, 3.00 and 4.16, and coefficients 4πk/λ of 37, 5.6 and 14 per μm. Where the polarisations differ much, a real film or powder can be far from their mean, depending on its grains' size and orientation. Strong transitions at lower photon energies push at least one polarisation's ε₁ near or below zero there. Local fields and those transitions' lifetimes would move and weaken that resonance, so the values at this wavelength are only rough.", "Sunlight (AM1.5G) offers 54.8 mA/cm² above the band gap of 0.79 eV, of which a film 500 nm thick on a mirror, with no reflection at its front, absorbs 49.4. With only the radiative loss of a perfect absorber with that gap, a film's efficiency would be 23.2%.", "Spin–orbit coupling, which is left out, narrows the least direct gap by 0.10 eV, and may move the onsets by as much.", "The onsets share the error of HSE06's gap. In our tests on 27 semiconductors to which it gave under 1 eV, HSE06 missed the measured gap by 0.2 eV on average.", "The remaining notes are on the crystal's structure and ground state.", "At its size, the gap in r²SCAN is typically 20 to 40% too narrow, by our tests, and can be under half the real one."]}, "run_times": {"this_property": ["HSE06 single point with band energies (8 atoms, 105 k-points, bands at 3 k-points): 27 s on 16 vCPUs (AMD EPYC).", "r²SCAN single point with independent-particle optics, 2 runs (8 atoms, 192 k-points): 17 s (1 k-point for the optics, 13 empty bands) and 4.0 min (35 empty bands) on 4 vCPUs (AMD EPYC).", "Together these used 24 vCPU-minutes."]}}